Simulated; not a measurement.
{"formula": "Rh12Si5", "space_group": "I4/m", "property": "electric field gradients and quadrupole couplings", "method": {"name": "r²SCAN", "program": "dft", "known_error": "In our tests on 74 crystals, 83 quadrupole couplings of various elements lay typically 10% from the measured ones, and within 25% four times in five, though small ones can be far off."}, "notes": ["The gradients are for atoms at rest. Vzz is the tensor's principal value of largest size. A site's number counts its element's sites in the structure's order."], "caution": "Some of these results are doubtful; see the notes after them.", "structure": {"cell": {"a": 9.185, "c": 5.457}, "sites": [["Rh", "8h", 0.0655, 0.3655, 0], ["Rh", "16i", 0.1141, 0.8178, 0.2504], ["Si", "2a", 0, 0, 0], ["Si", "8h", 0.1928, 0.5942, 0]], "relaxed_in": "r²SCAN", "starting_structure": "a calculated one from the Open Quantum Materials Database"}, "values": {"sites": {"Rh1": {"Vzz_1e21_V_per_m2": 4.91, "asymmetry": 0.79, "Vzz_axis": "along c"}, "Rh2": {"Vzz_1e21_V_per_m2": -5.2, "asymmetry": 0.12, "Vzz_axis": "at 30° to its shortest bond (to Si)"}, "Si1": {"Vzz_1e21_V_per_m2": -0.55, "asymmetry": 0.0}, "Si2": {"Vzz_1e21_V_per_m2": -2.59, "asymmetry": 0.8}}}, "ground_state": {"method": "r²SCAN", "program": "dft", "energy_above_hull_meV_per_atom": 59, "magnetic_order": "none"}, "notes_on_the_results": {"notes": ["By Löwdin's projections, Rh1's d orbitals hold 8.33 electrons, and dxy + dx²−y² − (dxz + dyz)/2 − dz² is −0.05, with z along the axis of Vzz; Rh2's d orbitals hold 8.34 electrons, and dxy + dx²−y² − (dxz + dyz)/2 − dz² is −0.03, with z along the axis of Vzz. These counts move charge from anions to cations, so they compare only between sites with like neighbours, and to about 0.03 electron. A positive imbalance makes Vzz more positive, but uneven p orbitals, which aren't counted, often outweigh it.", "At Si1 and Si2, a coarser mesh of k-points may change the gradient by up to a quarter, or by 0.04 × 10²¹ V/m² where it is small.", "Where the asymmetry is near 1, Vzz's sign and axis say little."]}, "run_times": {"this_property": ["r²SCAN single point with electric field gradients, 2 runs (17 atoms): 9 s (384 k-points) and 21 s (864 k-points) on 16 vCPUs.", "r²SCAN single point (17 atoms, 384 k-points): 18 s on 16 vCPUs (Intel Xeon).", "Together these used 13 vCPU-minutes."]}}